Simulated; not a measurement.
{"formula": "KPtCl6", "space_group": "C2/c", "property": "plasma frequency and Fermi velocity", "method": {"name": "r²SCAN+rVV10", "program": "The DFT code and BoltzTraP2 26.3.1", "known_error": "In our tests on 28 metals, its plasma frequencies missed the measured ones by 13% in the median and were mostly too high, most of all in the magnets Fe and FeSn, at 1.7 and 2.6 times the measured."}, "notes": ["BoltzTraP2 interpolated the bands from 432 irreducible k-points. The sums over the Fermi surface are at 300 K, without spin–orbit coupling. The plasma frequency is Drude's, unscreened. All electrons are taken to have one mean free path λ, which isn't calculated. Correlations that make electrons heavier are left out.", "These are the figures of the magnetic order that is given, and can change much with that order.", "The remaining notes are on the crystal's structure and ground state.", "Without a U, r²SCAN+rVV10 can turn an insulating oxide or halide with moments into a metal.", "r²SCAN+rVV10 can give a metal moments that are too large, or that the real one lacks, and can choose the wrong order."], "caution": "The crystal's structure or ground state is in some doubt; see the notes after the results.", "values": {"plasma_frequency_eV": 0.98, "rms_fermi_velocity_1e5_m_per_s": 1.3, "resistivity_times_mean_free_path_1e-16_ohm_m2": 74.3, "lowest_plasma_frequency_eV": 0.67, "highest_plasma_frequency_eV": 1.18, "resistivity_times_mean_free_path_along_best_axis_1e-16_ohm_m2": 58.0, "resistivity_times_mean_free_path_along_worst_axis_1e-16_ohm_m2": 130, "spin_polarisation_of_current_percent": -42}, "structure": {"cell": {"a": 11.043, "b": 5.985, "c": 11.705, "beta": 101}, "sites": [["K", "4e", 0, 0.0762, 0.25], ["Pt", "4c", 0.25, 0.25, 0], ["Cl", "8f", 0.0704, 0.4011, 0.8926], ["Cl", "8f", 0.1441, 0.0732, 0.5268], ["Cl", "8f", 0.2069, 0.4003, 0.1711]], "relaxed_in": "r²SCAN+rVV10", "starting_structure": "a calculated one from the Alexandria database"}, "ground_state": {"method": "r²SCAN+rVV10", "program": "dft", "energy_above_hull_meV_per_atom": 64, "magnetic_order": "ferromagnetic", "kind_of_order_is_decided_in_this_method": false}, "notes_on_the_results": {"notes": ["The plasma frequency is 1.18 eV at 3° from a, 1.02 along b and 0.67 at 3° from the normal to the ab plane, with a root mean square of 0.98.", "The resistivity times λ is 58.0 × 10⁻¹⁶ Ω m² at 3° from a, 64.9 along b and 130 at 3° from the normal to the ab plane, with a harmonic mean of 74.3.", "The mean plasma frequency is 0.53 eV for the majority spin and 0.83 eV for the minority spin, which add in squares. In these sums the two spins have 0.14 and 0.38 states per eV and atom, with root-mean-square velocities of 1.36 and 1.28 × 10⁵ m/s. With one relaxation time, the current's spin polarisation is 42%, in favour of the minority spin.", "The remaining notes are on the crystal's structure and ground state.", "The magnetic order is undecided, since a rougher run with opposed spins, which are slight within the atomic spheres, ended near or below parallel spins and wasn't followed up."]}, "run_times": {"this_property": ["r²SCAN+rVV10 single point with band energies, 5 runs (16 atoms, 288 k-points, spin-polarised): from 22 s (bands at 61 k-points) to 76 s (bands at 432 k-points) on 16 vCPUs, summing to 4.8 min.", "BoltzTraP2, band interpolation and Boltzmann transport, 3 runs (16 atoms, 15 bands): from 4 s (61 irreducible k-points) to 4 s (432 irreducible k-points) on 4 vCPUs (AMD EPYC), summing to 12 s.", "Together these used 77 vCPU-minutes."]}}